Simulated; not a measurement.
{"formula": "C5H4N2O5Sr", "space_group": "P2_1/c", "property": "electric field gradients and quadrupole couplings", "method": {"name": "r²SCAN+rVV10", "program": "dft", "known_error": "In our tests on 74 crystals, 83 quadrupole couplings of various elements lay typically 10% from the measured ones, and within 25% four times in five, though small ones can be far off."}, "notes": ["The gradients are for atoms at rest. Vzz is the tensor's principal value of largest size. A coupling is the size of eQVzz/h, for the isotope's tabulated quadrupole moment Q (Stone, IAEA, INDC(NDS)-0833, 2021). A site's number counts its element's sites in the structure's order.", "Our tests had no ²H, and no ¹⁴N in a molecule. Where water or a CH₃, NH₃ or NH₄ group turns, a measured coupling is an average, and can be far smaller.", "The remaining notes are on the crystal's structure and ground state.", "The gap in r²SCAN+rVV10 is typically 20 to 30% too narrow, by our tests."], "caution": "Some of these results are doubtful; see the notes after them.", "values": {"sites": {"Sr": {"Vzz_1e21_V_per_m2": -2.22, "asymmetry": 0.91, "isotope": "87Sr", "quadrupole_coupling_size_MHz": 16.4, "highest_NQR_line_MHz": 2.54}, "C1": {"Vzz_1e21_V_per_m2": 3.78, "asymmetry": 0.15}, "C2": {"Vzz_1e21_V_per_m2": 3.57, "asymmetry": 0.32}, "C3": {"Vzz_1e21_V_per_m2": -2.19, "asymmetry": 0.25}, "C4": {"Vzz_1e21_V_per_m2": -1.52, "asymmetry": 0.49}, "C5": {"Vzz_1e21_V_per_m2": 2.18, "asymmetry": 0.08}, "O1": {"Vzz_1e21_V_per_m2": -13.9, "asymmetry": 0.49, "isotope": "17O", "quadrupole_coupling_size_MHz": 8.61, "highest_NQR_line_MHz": 2.48}, "O2": {"Vzz_1e21_V_per_m2": -13.7, "asymmetry": 0.52, "isotope": "17O", "quadrupole_coupling_size_MHz": 8.5, "highest_NQR_line_MHz": 2.43}, "O3": {"Vzz_1e21_V_per_m2": -12.4, "asymmetry": 0.92, "isotope": "17O", "quadrupole_coupling_size_MHz": 7.66, "highest_NQR_line_MHz": 2.05}, "O4": {"Vzz_1e21_V_per_m2": -12.3, "asymmetry": 0.72, "isotope": "17O", "quadrupole_coupling_size_MHz": 7.63, "highest_NQR_line_MHz": 2.12}, "O5": {"Vzz_1e21_V_per_m2": -12.7, "asymmetry": 0.48, "isotope": "17O", "quadrupole_coupling_size_MHz": 7.87, "highest_NQR_line_MHz": 2.27}, "N1": {"Vzz_1e21_V_per_m2": -8.28, "asymmetry": 0.71, "Vzz_axis": "at 69° to its shortest bond (to N)", "isotope": "14N", "quadrupole_coupling_size_MHz": 4.09, "highest_NQR_line_MHz": 3.79}, "N2": {"Vzz_1e21_V_per_m2": 5.35, "asymmetry": 0.84, "Vzz_axis": "at 72° to the line to its nearest atom, an H", "isotope": "14N", "quadrupole_coupling_size_MHz": 2.64, "highest_NQR_line_MHz": 2.53}, "H1": {"Vzz_1e21_V_per_m2": 3.58, "asymmetry": 0.1, "isotope": "2H", "quadrupole_coupling_size_MHz": 0.247, "highest_NQR_line_MHz": 0.192}, "H2": {"Vzz_1e21_V_per_m2": 3.22, "asymmetry": 0.11, "isotope": "2H", "quadrupole_coupling_size_MHz": 0.223, "highest_NQR_line_MHz": 0.173}, "H3": {"Vzz_1e21_V_per_m2": 3.02, "asymmetry": 0.04, "isotope": "2H", "quadrupole_coupling_size_MHz": 0.209, "highest_NQR_line_MHz": 0.159}, "H4": {"Vzz_1e21_V_per_m2": 2.87, "asymmetry": 0.18, "isotope": "2H", "quadrupole_coupling_size_MHz": 0.198, "highest_NQR_line_MHz": 0.158}}}, "structure": {"cell": {"a": 9.19, "b": 11.991, "c": 6.075, "beta": 98.57}, "sites": [["Sr", "4e", 0.0082, 0.1212, 0.2341], ["C", "4e", 0.1854, 0.1299, 0.7652], ["C", "4e", 0.2843, 0.5116, 0.6947], ["C", "4e", 0.3474, 0.1272, 0.778], ["C", "4e", 0.4202, 0.5779, 0.7011], ["C", "4e", 0.436, 0.0388, 0.7393], ["O", "4e", 0.1145, 0.0571, 0.6433], ["O", "4e", 0.1295, 0.2008, 0.8811], ["O", "4e", 0.1486, 0.708, 0.9702], ["O", "4e", 0.1609, 0.5563, 0.6168], ["O", "4e", 0.2946, 0.086, 0.2663], ["N", "4e", 0.42, 0.6852, 0.6348], ["N", "4e", 0.4387, 0.2123, 0.8541], ["H", "4e", 0.1515, 0.6567, 0.8458], ["H", "4e", 0.2487, 0.7374, 0.0161], ["H", "4e", 0.401, 0.5436, 0.1838], ["H", "4e", 0.4065, 0.2063, 0.3678]], "relaxed_in": "r²SCAN+rVV10", "starting_structure": "a measured one from the Crystallography Open Database"}, "ground_state": {"method": "r²SCAN+rVV10", "program": "dft", "energy_above_hull_meV_per_atom": 150, "magnetic_order": "none"}, "notes_on_the_results": {"notes": ["By Löwdin's projections, N1's p orbital along the axis of Vzz holds 1.51 electrons, and the two across it 1.13 each on average; N2's p orbital along the axis of Vzz holds 1.08 electrons, and the two across it 1.38 each on average. These counts move charge from anions to cations, so they compare only between sites with like neighbours, and to about 0.03 electron. In our tests such counts followed large changes of a gradient, but not always those of about 10%.", "Where the asymmetry is near 1, Vzz's sign and axis say little."]}, "run_times": {"this_property": ["r²SCAN+rVV10 single point with electric field gradients (68 atoms, 60 k-points): 31 s on 16 vCPUs (AMD EPYC).", "r²SCAN+rVV10 single point (68 atoms, 60 k-points): 45 s on 16 vCPUs (Intel Xeon).", "Together these used 20 vCPU-minutes."]}}